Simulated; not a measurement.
{"formula": "La3RhIn3Si2", "space_group": "P-62m", "property": "plasma frequency and Fermi velocity", "method": {"name": "r²SCAN", "program": "The DFT code and BoltzTraP2 26.3.1", "known_error": "In our tests on 28 metals, its plasma frequencies missed the measured ones by 13% in the median and were mostly too high, most of all in the magnets Fe and FeSn, at 1.7 and 2.6 times the measured."}, "notes": ["BoltzTraP2 interpolated the bands from 96 irreducible k-points. The sums over the Fermi surface are at 300 K, without spin–orbit coupling. The plasma frequency is Drude's, unscreened. All electrons are taken to have one mean free path λ, which isn't calculated. Correlations that make electrons heavier are left out."], "values": {"plasma_frequency_eV": 2.34, "rms_fermi_velocity_1e5_m_per_s": 4.3, "resistivity_times_mean_free_path_1e-16_ohm_m2": 39.5, "lowest_plasma_frequency_eV": 2.02, "highest_plasma_frequency_eV": 2.88, "resistivity_times_mean_free_path_along_best_axis_1e-16_ohm_m2": 23.7, "resistivity_times_mean_free_path_along_worst_axis_1e-16_ohm_m2": 59.5}, "structure": {"cell": {"a": 7.467, "c": 4.507}, "sites": [["La", "3f", 0.4063, 0, 0], ["Rh", "1a", 0, 0, 0], ["In", "3g", 0.7613, 0, 0.5], ["Si", "2d", "1/3", "2/3", 0.5]], "relaxed_in": "r²SCAN", "starting_structure": "a calculated one from the Alexandria database"}, "ground_state": {"method": "r²SCAN", "program": "dft", "energy_above_hull_meV_per_atom": 78, "magnetic_order": "none"}, "notes_on_the_results": {"notes": ["The plasma frequency is 2.02 eV in the ab plane and 2.88 along c, with a root mean square of 2.34. On their own k-mesh, these sums have 0.27 states per eV and atom at the Fermi level.", "The resistivity times λ is 59.5 × 10⁻¹⁶ Ω m² in the ab plane and 23.7 along c, with a harmonic mean of 39.5."]}, "run_times": {"this_property": ["r²SCAN single point with band energies, 2 runs (9 atoms, 243 k-points): 24 s (bands at 48 k-points) and 29 s (bands at 96 k-points) on 4 vCPUs (AMD EPYC).", "r²SCAN single point with band energies (9 atoms, 243 k-points, bands at 320 k-points): 23 s on 16 vCPUs (AMD EPYC).", "BoltzTraP2, band interpolation and Boltzmann transport, 2 runs (9 atoms, 6 bands): 3 s (48 irreducible k-points) and 3 s (96 irreducible k-points) on 4 vCPUs (AMD EPYC).", "Together these used 10 vCPU-minutes."]}}